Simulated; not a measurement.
{"formula": "AgInP2Se6", "space_group": "P-31c", "property": "Seebeck coefficient against doping and temperature", "of": {"carriers": "holes"}, "method": {"name": "Boltzmann equation at a constant relaxation time, on r²SCAN's bands with spin–orbit coupling and without rVV10", "program": "The DFT code and BoltzTraP2 26.3.1", "known_error": "In our tests on 18 doped crystals with gaps under 1 eV in r²SCAN, it missed 76 measured coefficients by 24 μV/K in the median, and nine in ten by under 100. Our checks add no k-points between the lines that a note describes, so a value can occasionally be off by several times what they show, above all where many bands cross near an edge, as in a supercell."}, "notes": ["Each mass is that of one parabolic band with as many holes and the same conductivity or Seebeck coefficient. Those are of the holes alone, and count the undoped crystal's own among them.", "The values without an axis are for grains of all orientations side by side.", "While one sign of carrier conducts, the coefficient depends on how the relaxation time changes with energy, and not on its length. The second set of values has scattering in proportion to the density of states, which in doped crystals missed measurements by more, nearly always falling short, and sometimes had the wrong sign.", "The highest power factor is sought among the dopings of 10¹⁷ to 10²¹ per cm³ that give the coefficient the carriers' own sign, and leave the Fermi level within 0.5 eV of the gap.", "Doping only moves the Fermi level in the static crystal's bands, which is crude at 10²¹ per cm³. Phonon drag and polarons are left out, and whether the crystal can be so doped or so heated isn't calculated.", "The remaining notes are on the crystal's structure and ground state.", "r²SCAN+rVV10 puts Cu's and Ag's filled d levels too high, so such a compound's gap is typically 0.6 to 1.1 eV too narrow, and can close."], "caution": "Some of these results are doubtful; see the notes after them.", "structure": {"cell": {"a": 6.492, "c": 13.416}, "sites": [["Ag", "2c", "1/3", "2/3", 0.25], ["In", "2a", 0, 0, 0.25], ["P", "4f", "1/3", "2/3", 0.6656], ["Se", "12i", 0.0159, 0.3373, 0.6183]], "relaxed_in": "r²SCAN+rVV10", "starting_structure": "a measured one from the Crystallography Open Database"}, "values": {"net_doping_per_cm3": [1e+18, 1e+19, 1e+20, 1e+21], "seebeck_coefficient_microvolt_per_K": {"300 K": [638, 440, 249, 99], "600 K": [732, 536, 339, 153], "900 K": [37, 559, 380, 186]}, "seebeck_coefficient_with_scattering_by_density_of_states_microvolt_per_K": {"300 K": [571, 373, 180, 34], "600 K": [597, 469, 274, 99], "900 K": [-560, -40, 322, 148]}, "seebeck_coefficient_by_axis_microvolt_per_K": {"a": {"300 K": [632, 434, 243, 89], "600 K": [723, 526, 329, 143], "900 K": [75, 552, 371, 177]}, "c": {"300 K": [790, 592, 397, 186], "600 K": [819, 624, 424, null], "900 K": [null, null, null, null]}}, "conductivity_over_relaxation_time_1e18_per_ohm_m_s": {"300 K": [0.018, 0.18, 1.7, 13], "600 K": [0.012, 0.12, 1.2, 10], "900 K": [0.021, 0.093, 0.9, 8.0]}, "conductivity_over_relaxation_time_by_axis_1e18_per_ohm_m_s": {"a": {"300 K": [0.025, 0.25, 2.4, 17], "600 K": [0.016, 0.16, 1.6, 13], "900 K": [0.025, 0.12, 1.2, 10]}, "c": {"300 K": [0.002, 0.02, 0.22, 4.1], "600 K": [0.0037, 0.037, 0.38, null], "900 K": [0.012, null, null, null]}}, "undoped_seebeck_coefficient_microvolt_per_K": {"600 K": -615, "900 K": -429}, "undoped_seebeck_coefficient_with_scattering_by_density_of_states_microvolt_per_K": {"600 K": -744, "900 K": -478}, "undoped_seebeck_coefficient_by_axis_microvolt_per_K": {"a": {"600 K": -586, "900 K": -414}, "c": {"600 K": -716, "900 K": -477}}, "undoped_conductivity_over_relaxation_time_1e18_per_ohm_m_s": {"600 K": 0.0011, "900 K": 0.038}, "undoped_conductivity_over_relaxation_time_by_axis_1e18_per_ohm_m_s": {"a": {"600 K": 0.0012, "900 K": 0.044}, "c": {"600 K": 0.0007, "900 K": 0.026}}, "undoped_carriers_of_each_sign_per_cm3": {"600 K": 8500000000000000.0, "900 K": 3.5e+17}, "fermi_level_below_the_valence_band_top_eV": {"300 K": [-0.13, -0.07, 0.0, 0.09], "600 K": [-0.33, -0.21, -0.08, 0.05], "900 K": [-0.54, -0.37, -0.19, 0.01]}, "conductivity_mass_in_electron_masses": {"300 K": [1.6, 1.6, 1.7, 2.2], "600 K": [2.3, 2.3, 2.4, 2.8], "900 K": [3.1, 3.1, 3.1, 3.5]}, "seebeck_mass_in_electron_masses": {"300 K": [3.1, 3.1, 3.1, 3.6], "600 K": [3.2, 3.2, 3.2, 3.1], "900 K": [3.0, 3.0, 3.0, 2.8]}, "highest_power_factor_over_relaxation_time_1e10_W_per_m_K2_s": {"300 K": 14, "600 K": 24, "900 K": 28}, "doping_at_that_power_factor_per_cm3": {"300 K": 5e+20, "600 K": 7e+20, "900 K": 1e+21}, "seebeck_coefficient_at_that_power_factor_microvolt_per_K": {"300 K": 136, "600 K": 179, "900 K": 189}, "gap_of_these_bands_eV": 0.93}, "ground_state": {"method": "r²SCAN+rVV10", "program": "dft", "energy_above_hull_meV_per_atom": 0, "magnetic_order": "none"}, "notes_on_the_results": {"notes": ["The undoped crystal's own electrons and holes change the coefficient by 10 μV/K or more up to 10¹⁹ per cm³ at 900 K, and the second set's often at heavier doping and lower temperature too. Those values hang on the gap, and on giving electrons and holes the same relaxation time. r²SCAN usually makes a gap too narrow. HSE06 gives these bands a gap of 1.42 eV.", "The bands have a gap of 0.93 eV, against a gap of 0.95 eV without spin–orbit coupling.", "The sums count the calculated bands' states within 1.2 eV of the band edges, with BoltzTraP2's limit on the Fermi function's argument (fd._FD_XMAX) set to 60. For the second set, our script finds the mean squared velocity at each energy in bins of 0.005 meV, on up to eight randomly shifted k-meshes.", "BoltzTraP2 interpolated the bands from 109 k-points that symmetry leaves distinct, and misses further points near the edges by about 3 meV. The crystal's lattice planes lie up to 13.4 Å apart, so each k-point near a band edge was put on a line of 12 across the zone, at right angles to those planes. As a check, the sums were repeated with lines of half as many, and with a Fourier series that is smoother from one line to the next, each time with other random shifts. That changes the given tables of Seebeck coefficients and conductivities by 5% or less, with a coefficient's size taken as at least 86 μV/K and at most 500. Any that it changes by over 5%, or doesn't give, is null, as is an axis's coefficient wherever its conductivity is. So is any mass or power factor that rests on one, or itself changes by over 10%, or whose best doping isn't settled.", "The undoped values hang on the gap, and the coefficient above all on the assumption that electrons and holes have the same relaxation time. At 600 K they hold only for a perfect crystal, since a real one's defects can outnumber so few carriers. At 300 K so few carriers cross the gap that they aren't given."]}, "run_times": {"this_property": ["r²SCAN single point, 2 runs (20 atoms): 15 s (32 k-points) and 25 s (108 k-points) on 4 vCPUs (AMD EPYC).", "r²SCAN single point with band energies, 5 runs (20 atoms, 75 k-points): from 8 s (bands at 15 k-points) to 16 s (bands at 55 k-points) on 16 vCPUs (AMD EPYC), summing to 51 s.", "r²SCAN+SOC single point with band energies, 3 runs (20 atoms, 48 k-points): from 18 s (bands at 6 k-points) to 60 s (bands at 55 k-points) on 16 vCPUs (AMD EPYC), summing to 1.8 min.", "r²SCAN+SOC single point with band energies (20 atoms, 48 k-points, bands at 65 k-points): 1.7 min on 16 vCPUs (Intel Xeon).", "BoltzTraP2, band interpolation and Boltzmann transport, 3 runs (20 atoms, 12 bands): from 12 s (109 irreducible k-points) to 14 s (64 irreducible k-points) on 4 vCPUs (Intel Xeon), summing to 39 s.", "Together these used 75 vCPU-minutes."]}}